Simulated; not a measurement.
{"formula": "Cu2Au6Al", "space_group": "P4_2/mnm", "property": "optical response and colour of a metal", "method": {"name": "r²SCAN", "program": "dft", "known_error": "In our tests on 21 metals, its reflectance near 633 nm missed the measured one by 4 percentage points in the median, but by 19 to 28 in copper, TiN and AuAl₂, and in an earlier test by 38 in VN."}, "notes": ["The spectrum is that of independent particles, without local fields or spin–orbit coupling. The free electrons' damping isn't calculated, but taken as 0.1 eV. The transitions between bands are smeared by 0.1 eV, and their lifetimes, which would smooth peaks and dips, are left out.", "A reflectance is a flat surface's at normal incidence, and the colour is that of its mirror reflection in daylight. They and ε are means over polarisations. The film is free-standing and has that mean ε, and the sunlight is AM1.5G. The sphere is far smaller than the wavelength, and a value for a range is a mean over photon energy.", "r²SCAN puts the filled d bands of Cu and Au too high, so any transitions from them begin too low, in a true metal by some tenths of an eV.", "The lowest plasmon is taken as the first energy at which ε₁ rises through zero with an ε₂ under 2, or under 5 if that zero is sharp."], "values": {"unscreened_plasma_energy_of_free_electrons_eV": 6.77, "least_unscreened_plasma_energy_over_polarisations_eV": 6.32, "polarisation_of_plasmon_and_onset": "along c", "lowest_plasmon_eV": null, "interband_onset_eV": null, "reflectance_percent": {"450 nm": 51, "550 nm": 63, "633 nm": 81, "650 nm": 83}, "permittivity_at_633_nm": {"ε1": -13, "ε2": 6.0}, "interband_ε2": {"0.5 eV": 97, "0.75 eV": 50, "1 eV": 30, "1.25 eV": 15, "1.5 eV": 9.3, "2 eV": 5.4, "3 eV": 8.3, "5 eV": 5.2}, "plasmonic_quality_−ε1/ε2_at_633_nm": 2.2, "colour_CIELAB": {"L*": 84, "a*": 8, "b*": 13, "C*": 15}, "sunlight_absorbed_by_an_opaque_piece_percent": 22, "daylight_through_a_10_nm_film_percent": 45, "width_of_hyperbolic_range_eV": 0.0, "absorption_of_a_small_sphere_in_water_um2_per_um3": {"400 to 700 nm": 27, "700 to 1350 nm": 1.7}, "mean_interband_ε2_from_800_to_2500_nm": 35}, "structure": {"cell": {"a": 8.229, "c": 4.208}, "sites": [["Cu", "4f", 0.3074, 0.3074, 0], ["Au", "4g", 0.3672, 0.6328, 0], ["Au", "8i", 0.0201, 0.6786, 0], ["Al", "2a", 0, 0, 0]], "relaxed_in": "r²SCAN", "starting_structure": "a calculated one from the Alexandria database"}, "ground_state": {"method": "r²SCAN", "program": "dft", "energy_above_hull_meV_per_atom": 0, "magnetic_order": "none"}, "notes_on_the_results": {"notes": ["The free electrons' plasma energy is 6.77 eV (6.3 across c and 7.6 along c). The plasmon is given for light polarised along c, where the crystal conducts best. That polarisation's ε₁ first rises through zero at 6.50 eV, but with an ε₂ of 4.3 that is too damped to count as a plasmon. With such a loss a zero counts only if its width is under a fifth of its energy, and this one's width is more than that energy. That polarisation has no plasmon up to 22 eV.", "Up to 8 eV, the mean ε₂ of the transitions between bands has a local peak of 8.5 at 2.8 eV. For light polarised along c, the ε₂ of the transitions between bands is already over 1 at 0.3 eV, the lowest energy that is looked at, so no onset is given.", "At 633 nm, depending on the polarisation, it reflects 79% across c and 85% along c, a contrast of 6 points.", "The absorption of a small sphere of it in water has no strong, clear peak between 0.5 and 5 eV, but rises to 79 μm² per μm³ by 5 eV. The sphere's plasmon needs ε₁ near −3.5 and a small ε₂.", "From 6.14 eV to 6.50 eV, ε₁ is negative for one polarisation and positive for another. But to count as hyperbolic it has to be larger in size than ε₂ in both, and no such range is 0.05 eV wide. Within that stretch it comes nearest at 6.39 eV, where ε is 0.08 + 4.2i across c and −0.08 + 4.3i along c."]}, "run_times": {"this_property": ["r²SCAN single point with independent-particle optics (18 atoms, 216 k-points, 244 bands, k·p interpolation between the k-points): 4.1 min on 4 vCPUs (Intel Xeon)."]}}